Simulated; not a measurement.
{"material": "amorphous SiO₂/largely crystalline HfO₂ with an oxide layer of 50% U and 50% Zr", "family": "dipole layers between amorphous silica and largely crystalline hafnia", "design": {"dopant": "U", "codopant": "Zr", "share": 50}, "added_cations_1e14_per_cm2": {"U": 3.63, "Zr": 3.63}, "method": "Learned potentials made this structure. NEP89 quenched the two films, and PET-MAD relaxed them, and then, with every mass set to 25 u, melted the middle of the stack at 5000 K, held it at 3200 K for 4.5 ps, cooled it to 1400 K in 9 ps and then to 100 K, and relaxed it. r²SCAN at 500 eV (PAW, Γ point, dipole correction) then relaxed it for up to 12 steps, towards 0.12 eV/Å. Atoms tagged 0 stayed where the potentials put them, and those tagged 2 moved as one body. The undoped stacks' and crystalline oxides' values were calculated beforehand in the DFT code, with the same PAW files. A threshold shift is the vacuum step of a blank, which is the same stack with a layer of HfO₂, less this stack's.", "check_against_measurements": "This method missed its check: for six elements, differences between mean shifts were 0.32 V off, where 0.25 was allowed and predicting no change gives 0.44. That supports a large change's direction, and not its size. The other quantities are unchecked. No measured shift was compared for U. No measured shift was compared for Zr.", "limits": "There is no silicon channel, gate metal or fixed charge, and the layer was put at the interface by hand. The potentials have no explicit long-range electrostatics. PET-MAD's energies favour large dipoles more than r²SCAN's do, so it probably exaggerates differences between layers. The slab's free faces can set its gap. The melt's height is fixed by an assumed volume for each oxide, which the added thickness mostly repeats.", "note": "This is one small glass. Its step scatters from glass to glass by 0.6 to 1.2 V, depending on the layer, so only the mean of many is a prediction. A state's shares are as the DFT code divides it among the atoms, and another division would give other shares.", "zero_of_the_shifts": "The blank only adds HfO₂ to HfO₂, which should shift nothing, yet its vacuum step lies 0.26 ± 0.05 V from that of the stack with no layer, for an unknown cause. So the zero of these shifts is unsure by about that much, and those from the blank were mostly more negative than the measured ones. This layer's mean shift is negative from the blank and positive from the stack with no layer, so the calculation doesn't show which way it moves a threshold.", "threshold_shift_of_all_cells_V": {"mean": -0.184, "standard_error": 0.067, "cells": 123, "mean_from_the_stack_with_no_layer": 0.084}, "r2SCAN": {"vacuum_step_hafnia_less_silica_eV": -1.922, "slab_gap_eV": 1.545, "highest_filled_state_shares": {"Si": 0.02, "O": 0.72, "Hf": 0.0, "U": 0.26, "Zr": 0.0}, "lowest_empty_state_shares": {"Si": 0.0, "O": 0.11, "Hf": 0.01, "U": 0.89, "Zr": 0.0}, "threshold_shift_V": 0.675, "largest_force_left_eV_per_angstrom": 0.078, "dopants": {"U": {"effective_coordination_number": 3.74, "oxygen_bond_angstrom": 1.953, "share_of_its_oxygens_on_Si": 0.1, "share_of_its_oxygens_on_Hf": 0.52}, "Zr": {"effective_coordination_number": 4.99, "oxygen_bond_angstrom": 2.078, "share_of_its_oxygens_on_Si": 0.26, "share_of_its_oxygens_on_Hf": 0.58}}, "Si_O_Si_bridges": 43, "oxygens_on_one_Si": 10, "O_O_bonds": 0}, "structure_from_the_learned_potentials": {"cell_angstrom": [10.5, 10.5, 30.0], "elements": "Si O O O O O O Si O Si O O Si O Si Si O O O O O O O Si O Si Si Si O Si O O Si O Si O O O Si Si O O O O O O Si Si O O O O O O Si Si O O O O O Si Si O O O O Si O Si O Si Hf O O Hf O O Hf Hf Hf O O Hf O O Hf O O O O O O Hf Hf O O Hf O O O O O O O O Hf O O Hf O O Hf Hf O O Hf O O O O O O Hf O Hf O O O Hf O O O Hf Hf Hf Hf O O O O O Hf Hf U O Zr O O O U O O O Zr U O Zr O O O O O O O O O O O Zr U O", "tags": "1110101010101110100110010101011000111110100101100001110011010011010000012111122211122211212122121112111211122212212212112221211112122121212122221111111111111111111111111111", "positions_angstrom": [[7.374, 4.329, 12.08], [0.532, 0.26, 10.587], [10.089, 4.863, 15.204], [4.388, 4.452, 6.199], [2.955, 10.053, 11.265], [7.135, 4.186, 6.132], [4.302, 6.752, 13.619], [8.097, 5.47, 6.508], [6.803, 2.827, 12.304], [2.338, 1.19, 5.943], [6.401, 1.511, 9.925], [5.652, 2.505, 7.576], [5.796, 7.624, 9.746], [7.138, 6.722, 9.838], [0.292, 9.112, 17.612], [0.326, 8.301, 8.568], [8.55, 9.013, 11.791], [5.387, 7.601, 8.177], [7.51, 8.94, 7.11], [6.814, 0.251, 12.211], [6.284, 8.097, 12.729], [2.685, 3.723, 7.911], [7.8, 0.941, 7.701], [0.645, 1.83, 11.041], [9.202, 10.196, 5.555], [6.2, 1.56, 11.54], [0.176, 9.542, 5.886], [3.245, 6.16, 14.729], [9.549, 5.746, 5.807], [3.284, 1.166, 11.187], [9.489, 6.508, 11.545], [5.148, 8.707, 5.915], [6.307, 1.23, 8.348], [0.181, 9.492, 7.5], [1.506, 9.476, 10.808], [6.22, 5.422, 12.415], [9.574, 8.251, 9.553], [4.765, 7.019, 10.878], [7.351, 5.246, 9.228], [5.132, 10.328, 6.171], [8.568, 4.472, 13.149], [1.743, 5.409, 5.971], [5.978, 4.854, 8.413], [0.74, 4.611, 12.878], [0.517, 6.892, 7.778], [3.396, 1.701, 9.644], [5.361, 6.791, 12.407], [0.481, 6.482, 6.204], [0.49, 7.967, 5.418], [2.345, 2.781, 5.486], [3.814, 0.568, 5.626], [6.268, 9.079, 10.298], [1.668, 8.638, 9.429], [9.979, 2.225, 12.057], [2.765, 4.144, 6.341], [6.256, 7.944, 6.846], [7.73, 4.32, 10.482], [4.102, 2.064, 19.084], [8.501, 5.274, 8.083], [4.63, 1.567, 11.919], [6.557, 0.323, 5.508], [7.849, 10.387, 6.439], [6.967, 9.224, 11.78], [0.637, 8.469, 11.771], [1.267, 0.123, 5.314], [0.955, 2.613, 9.623], [5.297, 0.058, 7.797], [2.272, 2.344, 8.657], [1.971, 1.234, 7.527], [5.749, 4.013, 7.022], [7.004, 6.656, 6.228], [9.636, 8.04, 11.155], [9.927, 2.183, 24.251], [6.578, 10.173, 14.726], [3.786, 0.727, 14.665], [0.574, 5.801, 20.574], [9.73, 7.52, 20.749], [3.53, 3.931, 24.678], [2.087, 7.43, 23.156], [4.678, 5.68, 24.244], [9.957, 5.625, 17.009], [9.824, 3.859, 20.78], [9.645, 5.754, 19.098], [9.926, 5.682, 24.259], [5.927, 5.681, 22.659], [5.969, 0.43, 24.625], [0.252, 2.038, 20.537], [1.804, 3.858, 20.722], [8.778, 7.433, 24.686], [3.942, 8.936, 19.206], [8.781, 0.439, 24.686], [1.818, 0.321, 21.004], [8.779, 3.93, 24.681], [4.676, 9.177, 24.249], [0.452, 9.132, 20.63], [0.677, 9.175, 22.674], [7.006, 3.926, 21.044], [8.337, 3.994, 19.424], [1.785, 6.723, 14.419], [0.72, 3.933, 24.624], [9.712, 0.293, 20.657], [7.073, 7.382, 21.035], [8.494, 4.181, 17.391], [3.205, 9.179, 22.862], [4.474, 4.096, 20.404], [2.0, 5.92, 19.031], [0.488, 2.071, 16.888], [8.457, 2.183, 22.862], [0.721, 0.432, 24.624], [7.343, 7.432, 23.152], [0.323, 0.0, 16.816], [3.529, 7.43, 24.676], [9.928, 9.181, 24.261], [5.574, 5.782, 20.577], [8.456, 9.184, 22.875], [3.201, 5.68, 22.861], [8.088, 0.412, 19.159], [0.684, 2.181, 22.668], [1.469, 1.771, 18.964], [7.089, 0.726, 20.876], [0.675, 5.685, 22.672], [3.208, 2.179, 22.867], [5.97, 3.937, 24.624], [5.604, 2.272, 20.518], [3.53, 0.428, 24.68], [5.467, 8.988, 20.627], [1.13, 2.418, 14.907], [7.043, 5.707, 19.104], [7.238, 0.625, 17.271], [7.344, 0.433, 23.158], [1.7, 7.48, 21.067], [8.455, 5.683, 22.871], [5.969, 7.427, 24.62], [8.253, 7.442, 19.332], [7.34, 3.933, 23.152], [3.105, 0.316, 19.31], [4.676, 2.18, 24.257], [9.406, 2.07, 18.803], [5.93, 2.187, 22.674], [9.48, 7.486, 14.281], [0.72, 7.432, 24.634], [5.93, 9.176, 22.667], [2.092, 3.93, 23.151], [2.093, 0.429, 23.153], [5.307, 10.496, 15.92], [4.008, 0.01, 17.289], [7.315, 2.582, 16.698], [9.494, 9.154, 18.657], [5.504, 2.259, 15.876], [4.74, 6.509, 18.645], [10.436, 6.197, 13.468], [3.682, 6.839, 16.214], [9.079, 2.267, 15.623], [3.393, 4.552, 14.715], [3.04, 7.416, 18.164], [6.109, 6.47, 16.82], [6.331, 4.786, 16.159], [3.299, 2.59, 15.178], [4.523, 7.34, 21.13], [3.902, 4.352, 17.477], [2.055, 1.942, 11.901], [4.566, 0.365, 20.751], [2.541, 2.254, 16.924], [0.749, 4.055, 17.592], [6.87, 2.549, 18.879], [0.555, 7.583, 17.108], [5.857, 8.291, 16.826], [8.225, 6.926, 17.199], [1.535, 9.215, 18.763], [9.969, 3.073, 13.908], [2.812, 3.786, 18.816], [6.992, 9.11, 19.228]]}, "structure_after_r2SCAN": {"cell_angstrom": [10.5, 10.5, 30.0], "elements": "Si O O O O O O Si O Si O O Si O Si Si O O O O O O O Si O Si Si Si O Si O O Si O Si O O O Si Si O O O O O O Si Si O O O O O O Si Si O O O O O Si Si O O O O Si O Si O Si Hf O O Hf O O Hf Hf Hf O O Hf O O Hf O O O O O O Hf Hf O O Hf O O O O O O O O Hf O O Hf O O Hf Hf O O Hf O O O O O O Hf O Hf O O O Hf O O O Hf Hf Hf Hf O O O O O Hf Hf U O Zr O O O U O O O Zr U O Zr O O O O O O O O O O O Zr U O", "tags": "1110101010101110100110010101011000111110100101100001110011010011010000012111122211122211212122121112111211122212212212112221211112122121212122221111111111111111111111111111", "positions_angstrom": [[7.438, 4.274, 12.042], [0.57, 0.218, 10.508], [10.168, 4.674, 15.118], [4.388, 4.452, 6.199], [2.988, 10.029, 11.238], [7.135, 4.186, 6.132], [4.464, 6.633, 13.658], [8.097, 5.47, 6.508], [6.791, 2.811, 12.29], [2.338, 1.19, 5.943], [6.385, 1.509, 9.924], [5.652, 2.505, 7.576], [5.813, 7.604, 9.738], [7.149, 6.696, 9.843], [0.353, 8.834, 17.506], [0.326, 8.301, 8.568], [8.578, 9.028, 11.809], [5.387, 7.601, 8.177], [7.51, 8.94, 7.11], [6.78, 0.235, 12.193], [6.32, 8.087, 12.709], [2.685, 3.723, 7.911], [7.8, 0.941, 7.701], [0.635, 1.778, 10.983], [9.202, 10.196, 5.555], [6.175, 1.549, 11.53], [0.176, 9.542, 5.886], [3.347, 5.966, 14.656], [9.549, 5.746, 5.807], [3.279, 1.147, 11.171], [9.496, 6.508, 11.543], [5.148, 8.707, 5.915], [6.307, 1.23, 8.348], [0.181, 9.492, 7.5], [1.544, 9.444, 10.775], [6.345, 5.415, 12.387], [9.591, 8.265, 9.572], [4.798, 6.988, 10.887], [7.36, 5.226, 9.221], [5.132, 10.328, 6.171], [8.636, 4.365, 13.116], [1.743, 5.409, 5.971], [5.978, 4.854, 8.413], [0.78, 4.446, 12.767], [0.517, 6.892, 7.778], [3.397, 1.708, 9.644], [5.448, 6.753, 12.386], [0.481, 6.482, 6.204], [0.49, 7.967, 5.418], [2.345, 2.781, 5.486], [3.814, 0.568, 5.626], [6.3, 9.057, 10.28], [1.695, 8.596, 9.406], [9.935, 2.117, 11.978], [2.765, 4.144, 6.341], [6.256, 7.944, 6.846], [7.773, 4.272, 10.448], [4.165, 1.769, 18.957], [8.501, 5.274, 8.083], [4.608, 1.575, 11.926], [6.557, 0.323, 5.508], [7.849, 10.387, 6.439], [6.993, 9.219, 11.758], [0.67, 8.461, 11.761], [1.267, 0.123, 5.314], [0.949, 2.608, 9.605], [5.297, 0.058, 7.797], [2.272, 2.344, 8.657], [1.971, 1.234, 7.527], [5.749, 4.013, 7.022], [7.004, 6.656, 6.228], [9.658, 8.046, 11.172], [9.944, 1.888, 24.15], [6.67, 10.09, 14.667], [3.856, 0.516, 14.561], [0.619, 5.504, 20.483], [9.766, 7.242, 20.668], [3.546, 3.637, 24.576], [2.104, 7.136, 23.054], [4.694, 5.385, 24.142], [10.021, 5.35, 16.939], [9.85, 3.569, 20.695], [9.691, 5.472, 19.022], [9.942, 5.388, 24.158], [5.944, 5.386, 22.558], [5.986, 0.135, 24.524], [0.286, 1.751, 20.448], [1.833, 3.568, 20.66], [8.794, 7.139, 24.585], [4.003, 8.642, 19.097], [8.798, 0.144, 24.584], [1.858, 0.024, 20.896], [8.795, 3.636, 24.58], [4.693, 8.883, 24.148], [0.501, 8.846, 20.53], [0.694, 8.881, 22.573], [7.028, 3.646, 20.945], [8.376, 3.716, 19.33], [1.916, 6.55, 14.285], [0.737, 3.639, 24.523], [9.752, -0.006, 20.563], [7.1, 7.085, 20.932], [8.571, 3.899, 17.301], [3.222, 8.884, 22.76], [4.498, 3.807, 20.274], [2.037, 5.608, 18.936], [0.541, 1.797, 16.764], [8.473, 1.889, 22.761], [0.738, 0.138, 24.523], [7.359, 7.138, 23.051], [0.376, -0.275, 16.716], [3.546, 7.136, 24.575], [9.945, 8.887, 24.16], [5.61, 5.483, 20.469], [8.472, 8.89, 22.774], [3.218, 5.386, 22.759], [8.148, 0.112, 19.066], [0.7, 1.887, 22.567], [1.531, 1.509, 18.882], [7.131, 0.451, 20.762], [0.692, 5.391, 22.571], [3.224, 1.885, 22.766], [5.987, 3.643, 24.523], [5.648, 1.984, 20.4], [3.546, 0.134, 24.579], [5.505, 8.686, 20.523], [1.197, 2.244, 14.819], [7.097, 5.424, 18.998], [7.292, 0.372, 17.193], [7.36, 0.139, 23.056], [1.741, 7.191, 20.952], [8.471, 5.389, 22.77], [5.986, 7.132, 24.519], [8.306, 7.159, 19.255], [7.357, 3.639, 23.051], [3.169, 0.024, 19.192], [4.693, 1.886, 24.155], [9.452, 1.783, 18.729], [5.947, 1.892, 22.572], [9.649, 7.352, 14.252], [0.736, 7.138, 24.532], [5.947, 8.882, 22.566], [2.108, 3.636, 23.05], [2.109, 0.135, 23.052], [5.35, 10.251, 15.826], [4.033, -0.287, 17.175], [7.372, 2.324, 16.61], [9.557, 8.86, 18.554], [5.518, 1.999, 15.838], [4.816, 6.237, 18.525], [10.521, 6.043, 13.388], [3.727, 6.593, 16.172], [9.143, 2.04, 15.52], [3.504, 4.361, 14.616], [3.067, 7.127, 18.095], [6.168, 6.191, 16.748], [6.335, 4.456, 16.219], [3.367, 2.38, 15.089], [4.556, 7.038, 21.015], [3.862, 4.106, 17.374], [2.024, 1.883, 11.88], [4.61, 0.073, 20.638], [2.595, 1.948, 16.824], [0.787, 3.751, 17.509], [6.906, 2.297, 18.771], [0.632, 7.297, 17.029], [5.96, 8.004, 16.7], [8.274, 6.63, 17.102], [1.592, 8.942, 18.655], [10.03, 2.914, 13.829], [2.83, 3.467, 18.72], [7.051, 8.819, 19.138]]}, "run_times": ["melt and quench of 2 cells with the learned potential PET-MAD, 64 runs (172 atoms): 4,223 to 6,069 s each on 4 vCPUs (AMD EPYC).", "r²SCAN relaxation, 127 runs (172 atoms): 439 to 5,403 s each on 16 vCPUs (AMD EPYC, Intel Xeon).", "HSE06 single point, 4 runs (172 atoms): 706 to 1,193 s each on 16 vCPUs (AMD EPYC, Intel Xeon)."]}